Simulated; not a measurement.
{"formula": "AcRhTcO6", "space_group": "P312", "property": "refractive index and optical absorption", "method": {"name": "r²SCAN by independent particles, moved to HSE06's gap, without excitons, local fields, phonons or spin–orbit coupling", "program": "dft", "known_error": "We have no test on magnets, and in our tests on 54 other crystals with direct gaps over 1.2 eV, it missed the refractive index measured below the gap by 3% on average."}, "notes": ["Spin–orbit coupling, which is left out, may change the gap and this spectrum.", "The onsets share the error of HSE06's gap. In our one test on a magnet of a 4d or 5d metal HSE06's gap was about 2 eV wider than the measured one, and in 44 magnetic insulators of 3d metals it missed by 0.7 eV on average.", "The remaining notes are on the crystal's structure and ground state.", "r²SCAN can choose the wrong magnetic order, or give one to a crystal that really has none."], "caution": "Some of these results are doubtful; see the notes after them.", "values": {"refractive_index_at_long_wavelengths": 3.02, "electronic_permittivity": 9.13, "refractive_index_at_589_nm": 1.92, "refractive_index_at_589_nm_by_polarisation": {"across c": 1.76, "along c": 2.39}, "birefringence_at_long_wavelengths": 0.862, "birefringence_at_589_nm": 0.623, "abbe_number": null, "onset_of_direct_absorption_at_1_per_μm_eV": 1.29, "onset_above_band_gap_eV": 0.1, "onset_of_direct_absorption_at_10_per_μm_eV": 1.39, "direct_absorption_at_589_nm_per_μm": 28, "efficiency_of_an_ideal_solar_cell_0.5_μm_thick_by_direct_absorption_percent": 29.9}, "structure": {"cell": {"a": 5.273, "c": 5.214}, "sites": [["Rh", "1a", 0, 0, 0], ["Ac", "1d", "1/3", "2/3", 0.5], ["Tc", "1e", "2/3", "1/3", 0], ["O", "6l", 0.3428, 0.0546, 0.7938]], "relaxed_in": "r²SCAN", "starting_structure": "a calculated one from the Alexandria database"}, "ground_state": {"method": "r²SCAN", "program": "dft", "energy_above_hull_meV_per_atom": 43, "magnetic_order": "antiferromagnetic"}, "notes_on_the_results": {"notes": ["Every transition is moved up by 0.83 eV, which makes the least direct gap 1.26 eV, as in HSE06. The band gap in HSE06 is 1.20 eV, and without phonons nothing is absorbed between the two.", "The transition across r²SCAN's least direct gap is forbidden or nearly so: its Kane energy 2|p|²/m is under 0.01 eV. No transition at that point up to 3.0 eV higher has a mean Kane energy of 1 eV.", "Some polarisation reaches 1 per μm at 1.29 eV, and at 1.40 eV all of them do, a spread of 0.11 eV. By axis, it is first reached at 1.29 eV across c and 1.40 eV along c.", "Up to 8 eV, the mean ε₂, smoothed by 0.1 eV, has peaks of 14 at 1.7 eV, 7.4 at 2.5 eV, 4.5 at 4.7 eV and 7.4 at 6.3 eV.", "Light of 589 nm lies above the direct gap, so the index there is the real part of a complex one, which we haven't tested and which can change fast with the wavelength. The mean index rises by 0.4491 from 656 to 486 nm, for an Abbe number of 2.0, which doesn't count, since the crystal absorbs at or near those wavelengths.", "Sunlight (AM1.5G) offers 40.1 mA/cm² above the band gap of 1.20 eV, of which a film 500 nm thick on a mirror, with no reflection at its front, absorbs 36.0 by direct transitions. With only the radiative loss of a perfect absorber with that gap, a film's efficiency would be 29.9%. That is as uncertain as the absorption near the edge.", "The shift exceeds the gap that it corrects, so the strength of the absorption near the edge is uncertain. Where that absorption is strong, the index is uncertain too, even at long wavelengths. In a magnet one shift for all transitions is crude, and those within an ion's own shell, which colour many such crystals, are missing.", "HSE06 can hold up moments and open a false gap in a compound of a 4d or 5d metal that is really a metal, as many ruthenates and molybdates are.", "The remaining notes are on the crystal's structure and ground state.", "Without a U, the gap in r²SCAN of a compound with moments on an open d shell can be several times too narrow."]}, "run_times": {"this_property": ["HSE06 single point with band energies (18 atoms, 32 k-points, bands at 2 k-points, spin-polarised): 82 s on 32 vCPUs (Intel Xeon).", "r²SCAN single point with independent-particle optics, 2 runs (18 atoms, 196 k-points, spin-polarised): 37 s (1 k-point for the optics, 66 empty bands) and 11 min (99 empty bands, k·p interpolation between the k-points) on 16 vCPUs.", "Together these used 3.8 vCPU-hours."]}}